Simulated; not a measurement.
{"formula": "NaCrGe2O6", "space_group": "C2/c", "property": "relaxed structure and formation energy", "method": {"name": "r²SCAN+U (U = 1 eV on Cr)", "program": "dft", "known_error": "On oxides and halides with a U in our tests, it missed measured formation enthalpies by 0.03 eV per atom and volumes by 1% on average. Its competing phases and elements may have used any of our builds. Put on one zero, their energies agreed within 0.13 meV per atom in nine of ten, but about one magnetic run in fifty ended in another state."}, "notes": ["A learned potential took the relaxation's first steps, and DFT finished it. No distortion of lower symmetry was looked for, except any that an order of spins or orbitals brings, so the crystal may be unstable against one.", "The hull is built from a list of measured and predicted phases of these elements, in the same method. Most of those were relaxed by a learned potential and then loosely by DFT, which in a few left the potential's cell as it was.", "The energies of the metals with a U, and of O₂, F₂ and Cl₂, each have a shift that is fitted to measured formation enthalpies.", "A label such as O1 counts that element's sites, in the structure's order.", "The formation energy is relative to bcc Na, Cr's fitted energy, diamond Ge and O₂'s fitted energy.", "Our list of phases has no other structure of this formula, so none was compared.", "In our tests on oxides, the gap in r²SCAN with a U missed measured ones by 0.5 eV on average, and was about as often too wide as too narrow.", "r²SCAN+U can choose the wrong magnetic order, or give one to a crystal that really has none."], "caution": "Some of these results are doubtful; see the notes after them.", "structure": {"cell": {"a": 9.94, "b": 8.828, "c": 5.461, "beta": 107.35}, "sites": [["Na", "4e", 0, 0.1955, 0.25], ["Cr", "4e", 0, 0.588, 0.25], ["Ge", "8f", 0.2097, 0.0967, 0.772], ["O", "8f", 0.1055, 0.4176, 0.1285], ["O", "8f", 0.1369, 0.0167, 0.9975], ["O", "8f", 0.1394, 0.2739, 0.6849]], "relaxed_in": "r²SCAN+U (U = 1 eV on Cr)", "before_relaxation": {"source": "a measured one from the Crystallography Open Database", "space_group": "C2/c", "cell": {"a": 9.915, "b": 8.844, "c": 5.459, "beta": 107.55}, "sites": [["Na", "4e", 0, 0.1976, 0.25], ["Cr", "4e", 0, 0.5877, 0.25], ["Ge", "8f", 0.2095, 0.0963, 0.7724], ["O", "8f", 0.1055, 0.4187, 0.1284], ["O", "8f", 0.1371, 0.0127, 0.9931], ["O", "8f", 0.1403, 0.2738, 0.6915]]}}, "values": {"formation_energy_eV_per_atom": -2.091, "energy_above_hull_meV_per_atom": 0, "band_gap_eV": 2.96, "gap_is_direct": false, "least_direct_gap_eV": 3.11, "density_g_per_cm3": 4.59, "volume_Å3_per_atom": 11.43, "magnetic_order": "ferromagnetic", "kind_of_order_is_decided_in_this_method": false, "net_moment_μB_per_formula_unit": 3.0, "dimensions_of_bonding": 3, "is_polar": false, "nearest_neighbours_Å": {"Ge–O": 1.72, "Cr–O": 1.96, "Na–O": 2.41}, "neighbours": {"Na": "8 O (2 at 2.41, 4 at 2.47 and 2 at 2.71 Å)", "Cr": "6 O (2 at 1.96, 2 at 2.02 and 2 at 2.05 Å) [CrO₆ octahedron, angles 79 to 103°]", "Ge": "4 O at 1.72 to 1.77 Å [GeO₄ tetrahedron, angles 103 to 117°]", "O1": "1 Ge at 1.76 Å, 2 Cr at 2.02 and 2.05 Å and 1 Na at 2.41 Å", "O2": "2 Ge at 1.75 and 1.77 Å (132° apart) and 2 Na at 2.47 and 2.71 Å", "O3": "1 Ge at 1.72 Å, 1 Cr at 1.96 Å (Ge–O–Cr 140°) and 1 Na at 2.47 Å"}, "shortest_distances_of_other_pairs_Å": {"Na–Ge": 3.11, "Cr–Cr": 3.14, "Ge–Ge": 3.22, "Cr–Ge": 3.26, "Na–Cr": 3.33}, "lowest_mixture_of_other_formulas": [{"formula": "Na4Ge9O20", "space_group": "I4_1/a", "share_of_atoms": 0.707, "formation_energy_eV_per_atom": -1.984, "structure_is_from": "the Materials Project"}, {"formula": "Cr2O3", "space_group": "R-3c", "share_of_atoms": 0.214, "formation_energy_eV_per_atom": -2.375, "structure_is_from": "the Materials Project"}, {"formula": "Na2Cr2GeO6", "space_group": "C2", "share_of_atoms": 0.079, "formation_energy_eV_per_atom": -2.202, "structure_is_from": "our own calculations"}], "energy_above_that_mixture_meV_per_atom": -6}, "measured": ["Measured at 295 K: a = 9.915 Å, b = 8.844 Å, c = 5.459 Å and β = 107.55° (Redhammer et al., Acta Crystallographica C, 2008; COD 2016854). The relaxed volume is 0.2% larger. In the measured cell, the relaxed fractional coordinates put every atom within 0.05 Å of its measured place.", "The measured magnetic order is ferromagnetic, at 1.5 K, by neutron diffraction, on a powder (Tian et al., Physical Review B, 2019).", "The measured Curie temperature is 6 K, by magnetometry, on a powder (Nénert et al., Physical Review B, 2009).", "The measured direction of the moments is along the 5.46 Å axis, below 6 K, by neutron diffraction, on a powder (Nénert et al., Physical Review B, 2009).", "The measured Weiss temperature is 11.8 K, from the magnetic susceptibility, on a polycrystal (Tian et al., Physical Review B, 2019).", "A real order can be non-collinear, or repeat over a longer distance than any of the few arrangements that are calculated.", "Measured: volume 11.41 Å³/atom (295 K, diffraction)."], "notes_on_the_results": {"notes": ["Through its 8 O, Na shares edges with 2 Na, 3 Cr and 4 Ge, and corners with 4 Ge. Through its 6 O, Cr shares edges with 3 Na and 2 Cr, and corners with 6 Ge. Through its 4 O, Ge shares edges with 2 Na, and corners with 2 Na, 3 Cr and 2 Ge (Ge–O–Ge 132°).", "The relaxed crystal is itself among the listed phases, one from the Materials Project, and the Materials Project or the COD lists a sample in its space group.", "The magnetic order is undecided, since the lowest states are too close to rank with confidence.", "The gap depends on the order: in r²SCAN+U and on the same k-points, another state, with opposed spins and no net moment, has a gap that is 0.12 eV wider.", "Occupations of the d shells' natural orbitals, out of 1 for each spin, with U = 1 eV on Cr: Cr, majority 0.98 × 3, 0.29, 0.28 and minority 0.22 × 2, 0.09, 0.08 × 2.", "The band gap is indirect, from the zone-boundary point k = (0.5, 0.5, 0) to a point near k = (0.01, 0, 0.39). Both edges of the gap belong to the majority spin. The least direct gap within one spin lies at a point near k = (0, 0.08, 0.33). Here k is in the reciprocal axes of the conventional cell."]}, "run_times": {"relaxation_and_ground_state": ["r²SCAN+U single point, 6 runs (20 atoms): from 10 s (45 k-points, light settings) to 24 s (45 k-points, spin-polarised, light settings) on 4 vCPUs (AMD EPYC), summing to 98 s.", "r²SCAN+U single point, 16 runs (spin-polarised): from 6 s (20 atoms, 64 k-points, light settings) to 1.8 min (80 atoms, 60 k-points) on 16 vCPUs (AMD EPYC), summing to 5.9 min.", "r²SCAN+U relaxation (20 atoms, 45 k-points, spin-polarised, 7 steps): 18 s on 16 vCPUs (AMD EPYC).", "r²SCAN+U single point with band energies, 3 runs (20 atoms, 240 k-points, spin-polarised): from 21 s (bands at 17 k-points) to 39 s (bands at 106 k-points) on 16 vCPUs (AMD EPYC), summing to 84 s.", "Together these used 2.1 vCPU-hours."]}}